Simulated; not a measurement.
{"formula": "RbBiCuCl6", "space_group": "C2", "property": "magnetic ground state among collinear orders", "method": {"name": "r²SCAN+rVV10", "program": "dft", "known_error": "On insulators without a U in our tests, it told rightly whether a magnet has a net moment or is an antiferromagnet in 124 of 135, missed measured ordered moments by 0.4 μB on average, and gave an order to 9 of 22 that really have none. Its competing phases and elements may have used any of our builds. Put on one zero, their energies agreed within 0.13 meV per atom in nine of ten, but about one magnetic run in fifty ended in another state."}, "notes": ["The moments are spins alone, and a site's is that within a sphere whose radius is about 0.4 of its atom's shortest bond.", "A label such as Cl1 counts that element's sites, in the structure's order.", "The values with spin–orbit coupling rest on a further run, with no atom moved and the spins started along c. All the others leave it out.", "r²SCAN binds monovalent Cu in halides too weakly against divalent Cu and the metal, by 0.3 to 0.5 eV for each Cu atom in our tests against measurement. So it makes the real CuCl, CuBr and CuI unstable, and halides with less Cu too stable.", "Without a U, the gap in r²SCAN+rVV10 of a compound with moments on an open d shell can be several times too narrow."], "caution": "Some of these results are doubtful; see the notes after them.", "structure": {"cell": {"a": 7.025, "b": 11.2, "c": 7.023, "beta": 95.39}, "sites": [["Rb", "2a", 0, 0, 0], ["Bi", "2b", 0, 0.6556, 0.5], ["Cu", "2b", 0, 0.3099, 0.5], ["Cl", "4c", 0.1259, 0.4524, 0.7082], ["Cl", "4c", 0.1701, 0.1659, 0.6799], ["Cl", "4c", 0.1934, 0.7937, 0.7498]], "relaxed_in": "r²SCAN+rVV10", "starting_structure": "a calculated one from the Alexandria database"}, "values": {"magnetic_order": "ferromagnetic", "kind_of_order_is_decided_in_this_method": false, "net_moment_μB_per_formula_unit": 1.0, "magnetisation_T": 0.042, "site_moments_μB": {"Cu": 0.6, "Cl1": 0.08, "Cl2": 0.07}, "with_spin_orbit": {"sizes_of_spin_moments_μB": {"Cu": 0.59}, "net_spin_moment_μB_per_formula_unit": 1.0}, "without_it_on_the_same_k_points": {"sizes_of_spin_moments_μB": {"Cu": 0.6}, "net_spin_moment_μB_per_formula_unit": 1.0}, "list_of_orders": [{"order": "spins opposed in all of the Cu–Cu pairs at 6.61 Å and half at 7.02 Å", "energy_meV_per_magnetic_atom": -0.2}, {"order": "spins opposed in half of the Cu–Cu pairs at 6.61 Å and half at 7.02 Å", "energy_meV_per_magnetic_atom": -0.2}, {"order": "spins opposed in none of the Cu–Cu pairs at 6.61 Å and half at 7.02 Å", "energy_meV_per_magnetic_atom": -0.1}, {"order": "spins opposed in all of the Cu–Cu pairs at 6.61 Å and none at 7.02 Å", "energy_meV_per_magnetic_atom": -0.1}, {"order": "parallel spins", "energy_meV_per_magnetic_atom": 0}]}, "ground_state": {"method": "r²SCAN+rVV10", "program": "dft", "energy_above_hull_meV_per_atom": 53}, "notes_on_the_results": {"notes": ["By their coarse meshes of k-points, the list's energies can be several meV off.", "The lowest orders that were compared lie within 1 meV per magnetic atom of each other, so in this method the crystal would order only below about 10 K, if at all, unless other pairs of spins couple more strongly.", "The magnetic order is undecided, since the lowest states are too close to rank with confidence. One of them has opposed spins and no net moment, and the values are for another.", "No state is clearly lower than this one, of those found from seven collinear starts. The list's distances and energies, per Cu, are from rougher runs with fewer k-points, on the structure relaxed from parallel spins. With the full k-points, and relaxed only where that promised a gain, the best other state lies 0.2 meV per Cu lower. That is so slight that parallel spins are shown by convention. The gap depends on the order: in r²SCAN+rVV10 and on the same k-points, another state, with opposed spins and no net moment, has a gap that is 0.10 eV wider. The list leaves out further states, from −0.1 up."]}}